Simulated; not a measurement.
{"formula": "Mg4TiN4", "space_group": "P-1", "property": "Seebeck coefficient against doping and temperature", "of": {"carriers": "holes"}, "method": {"name": "Boltzmann equation at a constant relaxation time, on r²SCAN's bands with spin–orbit coupling", "program": "The DFT code and BoltzTraP2 26.3.1"}, "notes": ["BoltzTraP2 interpolated the bands from 356 k-points that symmetry leaves distinct, and misses further points near the edges by about 1 meV.", "Each mass is that of one parabolic band with as many holes and the same conductivity or Seebeck coefficient.", "The values without an axis are for grains of all orientations side by side. In so low a symmetry the axes are the conductivity's principal ones, which are found anew at each doping and temperature.", "While one sign of carrier conducts, the coefficient depends on how the relaxation time changes with energy, and not on its length. The second set of values has scattering in proportion to the density of states, which in doped crystals missed measurements by more, nearly always falling short, and sometimes had the wrong sign.", "Doping only moves the Fermi level in the static crystal's bands, which is crude at 10²¹ per cm³. Phonon drag and polarons are left out, and whether the crystal can be so doped or so heated isn't calculated.", "The remaining notes are on the crystal's structure and ground state.", "The gap in r²SCAN is typically 20 to 30% too narrow, by our tests."], "caution": "Some of these results are doubtful; see the notes after them.", "values": {"net_doping_per_cm3": [1e+18, 1e+19, 1e+20, 1e+21], "seebeck_coefficient_microvolt_per_K": {"300 K": [700, 502, 307, 130], "600 K": [779, 581, 383, 189], "900 K": [822, 624, 426, 230]}, "seebeck_coefficient_with_scattering_by_density_of_states_microvolt_per_K": {"300 K": [626, 428, 234, 71], "600 K": [724, 526, 329, 143], "900 K": [780, 582, 384, 192]}, "seebeck_coefficient_by_axis_microvolt_per_K": {"best conducting": {"300 K": [691, 493, 297, 117], "600 K": [758, 560, 362, 165], "900 K": [796, 597, 399, 202]}, "second": {"300 K": [715, 517, 323, 151], "600 K": [807, 609, 411, 219], "900 K": [850, 652, 454, 257]}, "third": {"300 K": [728, 530, 336, 165], "600 K": [819, 621, 423, 229], "900 K": [862, 663, 465, 269]}}, "conductivity_over_relaxation_time_1e18_per_ohm_m_s": {"300 K": [0.008, 0.079, 0.78, 6.9], "600 K": [0.0056, 0.056, 0.56, 5.0], "900 K": [0.0043, 0.043, 0.43, 4.0]}, "conductivity_over_relaxation_time_by_axis_1e18_per_ohm_m_s": {"best conducting": {"300 K": [0.016, 0.16, 1.6, 13], "600 K": [0.01, 0.1, 1.0, 8.8], "900 K": [0.0071, 0.071, 0.7, 6.2]}, "second": {"300 K": [0.0049, 0.048, 0.48, 4.6], "600 K": [0.0041, 0.041, 0.41, 3.9], "900 K": [0.0036, 0.036, 0.36, 3.5]}, "third": {"300 K": [0.0025, 0.025, 0.25, 2.5], "600 K": [0.0024, 0.024, 0.24, 2.3], "900 K": [0.0022, 0.022, 0.22, 2.1]}}, "fermi_level_below_the_valence_band_top_eV": {"300 K": [-0.15, -0.09, -0.02, 0.06], "600 K": [-0.36, -0.24, -0.12, 0.01], "900 K": [-0.59, -0.41, -0.23, -0.04]}, "conductivity_mass_in_electron_masses": {"300 K": [3.5, 3.5, 3.6, 4.1], "600 K": [5.0, 5.0, 5.1, 5.6], "900 K": [6.6, 6.6, 6.6, 7.1]}, "seebeck_mass_in_electron_masses": {"300 K": [5.0, 5.0, 5.0, 5.0], "600 K": [4.6, 4.6, 4.5, 4.4], "900 K": [4.2, 4.3, 4.2, 4.1]}, "highest_power_factor_over_relaxation_time_1e10_W_per_m_K2_s": {"300 K": 12, "600 K": 18, "900 K": 21}, "doping_at_that_power_factor_per_cm3": {"300 K": 7e+20, "600 K": 1e+21, "900 K": 1e+21}, "seebeck_coefficient_at_that_power_factor_microvolt_per_K": {"300 K": 160, "600 K": 189, "900 K": 230}, "gap_of_these_bands_eV": 2.23}, "structure": {"cell": {"a": 5.424, "b": 5.443, "c": 8.218, "alpha": 70.68, "beta": 83.59, "gamma": 68.87}, "sites": [["Mg", "2i", 0.2267, 0.3235, 0.2957], ["Mg", "2i", 0.2366, 0.5549, 0.9259], ["Mg", "2i", 0.242, 0.9793, 0.0867], ["Mg", "2i", 0.2548, 0.7401, 0.5028], ["Ti", "2i", 0.2222, 0.1072, 0.7301], ["N", "2i", 0.0063, 0.9148, 0.696], ["N", "2i", 0.01, 0.309, 0.8792], ["N", "2i", 0.3404, 0.3196, 0.5267], ["N", "2i", 0.4929, 0.8088, 0.8915]], "relaxed_in": "r²SCAN", "starting_structure": "a calculated one from the Materials Project"}, "ground_state": {"method": "r²SCAN", "program": "dft", "energy_above_hull_meV_per_atom": 34, "magnetic_order": "none"}, "notes_on_the_results": {"notes": ["The bands have a gap of 2.23 eV, against a gap of 2.23 eV without spin–orbit coupling.", "Within 0.3 eV of their top, the valence bands have maxima at the zone-boundary point k = (0.5, 0, −0.5) (one valley), at Γ (one valley, 0.15 eV lower), at the zone-boundary point k = (0.5, 0.5, 0) (one valley, 0.18 eV lower), at the zone-boundary point k = (0.5, 0, −0.5) (one valley, 0.22 eV lower) and further off at other points. Here k is in the reciprocal axes of the conventional cell. Valleys with a barrier of under 15 meV between them count as one.", "The highest power factor is sought among the dopings of 10¹⁷ to 10²¹ per cm³ that give the coefficient the carriers' own sign, and leave the Fermi level within 0.5 eV of the gap. At 600 and 900 K it is still rising at one of those limits."], "on_the_method": {"known_error": "In our only tests with gaps over 1 eV in r²SCAN, on three oxides and TiCoSb, whose gaps reach 2.2 eV, it fell short of all 14 measured coefficients, typically by a third."}}, "run_times": {"this_property": ["r²SCAN+SOC single point with band energies, 3 runs (18 atoms, 60 k-points): from 28 s (bands at 99 k-points) to 56 s (bands at 224 k-points) on 16 vCPUs (AMD EPYC), summing to 1.9 min.", "BoltzTraP2, band interpolation and Boltzmann transport (18 atoms, 11 bands, 356 irreducible k-points): 8 s on 4 vCPUs (Intel Xeon).", "BoltzTraP2, band interpolation and search for valleys (18 atoms, 11 bands, 356 irreducible k-points): 5 s on 4 vCPUs (AMD EPYC).", "Together these used 31 vCPU-minutes."]}}